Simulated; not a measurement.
{"material": "amorphous Sb₁₉Se₈₁", "family": "infrared chalcogenide glasses", "design": {"base": "Se", "second": "Sb", "second_percent": 19, "third": null, "third_percent": 0, "fourth": null, "fourth_percent": 0}, "nominal_atomic_percent": {"Sb": 19.0, "Se": 81.0}, "method": "One cell of this glass. A learned potential (a NEP) made a melt of about 100 atoms at 1400 K. The DFT code then cooled it on r²SCAN+rVV10's own forces, from 1200 to 300 K at 14 K/ps under 0.3 GPa, at Γ, with large-core PAW datasets, a cutoff of 300 eV, a smearing of 0.15 eV, steps of 10 fs and a loose convergence of the electrons. It then relaxed the atoms and the volume at 0 K, with its usual datasets. One cell's values scatter about the glass's. The load was chosen to bring six trial glasses near their measured densities when a learned potential cooled them. So fast a quench leaves more disorder than a real glass has, and the composition may really crystallise or unmix. The DFT code calculated the cells in r²SCAN+rVV10 at Γ, without spin. A cell counts as relaxed if no force is over 0.15 eV/Å. A learned potential proposes how the ions follow a strain or a field, and directions in which it slides are pinned. That can leave one cell's modulus a fifth too high. The moduli are Voigt's averages, an upper bound. Neighbours are counted within 0.4 Å of the sum of their covalent radii but not across four-membered rings, and their means are over the atoms. The mean bond length averages each kind of bond's median. The formation energy is from the elements' crystals, in the same build and at the same cutoff but on their own k-meshes, with no correction. The electrons' responses are plain r²SCAN's. ε∞ and the Born charges are by perturbation theory, on a shifted 2×2×2 mesh. The spectrum is the DFT code's, of independent electrons on a 2×2×2 mesh, with the empty bands raised by HSE06's shift. Tauc's line is fitted where α is 100,000 to 400,000 per cm. The index is at 1550 nm, from that spectrum alone. The index leaves out the defects' absorption, below the Tauc gap or under 0.25 eV in r²SCAN. From that cut up to the foot of the range of Tauc's fit, or to 0.2 eV above the cut if that is higher, ε₂ is capped by a curve of Tauc's form, (1 − cut/E)², which is scaled to meet the spectrum there, so that ε₂ falls to zero with no step. That shape is a choice. The cut, and the share of ε₂ that the cap keeps, are the whole glass's. A nearly gapless cell's index can be a fifth from the others'. In plain r²SCAN this cell's gap is 1.33 eV at Γ, but 1.23 eV on the spectrum's mesh, so a gap at Γ overstates its band gap.", "check_against_measurements": "None of these values has been checked against measurements.", "atoms_in_the_cell": {"Sb": 18, "Se": 79}, "density_g_per_cm3": 4.67, "youngs_modulus_gpa": null, "mean_coordination": 2.206, "mean_bond_length_angstrom": 2.49, "formation_energy_ev_per_atom": -0.042, "static_dielectric_constant": 11.062, "refractive_index": 2.796, "tauc_gap_ev": 1.591, "bulk_modulus_gpa": null, "shear_modulus_gpa": null, "electronic_dielectric_constant": 8.056, "hse06_gap_between_levels_at_gamma_ev": 1.817, "failures": [], "structure_relaxed_by_dft": {"cubic_cell_side_angstrom": 14.419, "positions_angstrom": {"Sb": [[1.084, 1.35, 0.705], [11.258, 3.995, 1.413], [13.556, 8.736, 2.485], [11.472, 13.607, 1.878], [12.53, 13.309, 9.515], [4.179, 2.465, 2.218], [11.585, 1.703, 13.017], [11.209, 11.192, 7.111], [1.9, 12.189, 14.355], [12.082, 3.688, 8.785], [5.95, 10.163, 8.261], [0.621, 6.399, 8.691], [5.766, 3.447, 10.107], [2.699, 11.434, 7.126], [4.554, 11.834, 2.566], [10.356, 1.53, 6.344], [8.78, 11.123, 0.163], [9.436, 8.93, 4.288]], "Se": [[10.76, 13.117, 5.169], [2.785, 0.303, 2.481], [13.833, 0.012, 4.543], [13.222, 3.383, 14.264], [2.843, 7.956, 11.172], [13.97, 11.087, 14.036], [10.781, 11.085, 1.851], [8.317, 9.185, 7.753], [7.319, 9.16, 1.107], [9.865, 3.924, 7.465], [8.704, 8.721, 11.566], [1.481, 3.511, 6.591], [5.198, 5.21, 14.056], [6.044, 0.61, 4.814], [13.577, 12.22, 7.398], [8.981, 0.217, 8.205], [12.754, 1.534, 7.418], [6.65, 6.364, 3.101], [3.408, 4.658, 9.698], [7.486, 13.63, 3.656], [14.307, 8.795, 14.409], [7.994, 7.602, 6.044], [8.538, 3.171, 3.592], [12.631, 6.775, 11.791], [8.897, 5.818, 13.78], [9.114, 1.968, 9.806], [1.657, 11.009, 4.804], [2.128, 3.691, 1.226], [10.678, 6.123, 10.642], [5.752, 7.03, 9.883], [5.48, 12.495, 0.187], [3.283, 13.851, 9.452], [7.159, 5.368, 8.976], [14.318, 5.36, 11.016], [12.046, 9.306, 9.176], [5.156, 11.327, 6.107], [9.81, 2.031, 0.469], [2.178, 6.657, 13.027], [11.697, 9.175, 5.6], [12.202, 10.936, 10.821], [10.214, 9.373, 13.304], [5.594, 14.239, 9.118], [4.571, 5.104, 5.914], [10.382, 6.635, 3.503], [2.802, 8.906, 4.855], [6.633, 0.112, 0.521], [13.871, 12.964, 2.671], [0.489, 6.595, 3.048], [5.19, 1.816, 14.232], [5.512, 1.91, 8.074], [6.865, 6.574, 12.95], [0.353, 1.369, 11.456], [11.455, 7.48, 1.573], [3.471, 3.061, 5.467], [1.119, 7.325, 5.195], [2.775, 10.295, 1.441], [12.25, 13.723, 13.778], [1.765, 10.044, 11.115], [7.11, 4.298, 2.078], [14.276, 2.162, 3.628], [9.757, 4.467, 12.08], [13.023, 5.587, 7.297], [2.332, 1.36, 12.719], [12.238, 3.325, 3.772], [1.94, 3.002, 8.868], [7.979, 11.959, 10.273], [3.838, 7.027, 0.226], [9.545, 13.119, 11.629], [3.251, 11.479, 12.228], [2.42, 13.993, 7.261], [7.082, 10.392, 11.793], [0.281, 13.447, 10.924], [4.425, 6.181, 3.843], [6.317, 9.945, 3.093], [7.305, 2.542, 5.469], [14.347, 8.904, 8.67], [8.436, 0.746, 11.796], [4.607, 7.948, 8.005], [8.523, 12.312, 5.311]]}}, "notes_on_the_results": {"why_null": "Values of youngs_modulus_gpa, bulk_modulus_gpa and shear_modulus_gpa that aren't known to be sound are left out."}, "run_times": ["melt and quench on a learned NEP in LAMMPS, and an anneal on PET-MAD-S 1.6, of which only 4 hot melts are used here, 6 runs (97 to 104 atoms): 912 to 1,562 s each on 4 vCPUs (AMD EPYC, Intel Xeon).", "r²SCAN+rVV10 dynamics in the DFT code, for one of a quench's four stages, 16 runs (97 to 104 atoms): 178 to 252 s each on one H100.", "r²SCAN+rVV10 relaxation, 4 runs (97 to 104 atoms): 94 to 275 s each on 8 vCPUs (AMD EPYC).", "r²SCAN optical spectrum and HSE06 levels in the DFT code, 4 runs (97 to 104 atoms): 321 to 391 s each on 16 vCPUs (Intel Xeon).", "r²SCAN+rVV10 elastic constants in the DFT code, with the ions' moves proposed by the learned potential PET-MAD-S 1.6, 4 runs (97 to 104 atoms): 295 to 594 s each on 16 vCPUs (AMD EPYC, Intel Xeon).", "r²SCAN response to a field in the DFT code, 4 runs (97 to 104 atoms): 20 to 25 s each on one H100.", "r²SCAN+rVV10 force constants in the DFT code, along moves proposed by the learned potential PET-MAD-S 1.6, 4 runs (97 to 104 atoms): 139 to 256 s each on 16 vCPUs (AMD EPYC, Intel Xeon)."]}